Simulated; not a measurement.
{"formula": "PbMoO4", "space_group": "I4_1/a", "property": "the optical frequencies, with the atoms that move in each", "method": {"name": "lattice dynamics at Γ, starting from the crystal as relaxed in B3LYP", "program": "our DFT code", "run_in": "B3LYP", "as_run": ["Our DFT code calculated the vibrations at Γ by perturbation theory in B3LYP, for the relaxed crystal. The force constants come from a coarser k-mesh than usual, and are corrected by the change that r²SCAN shows between the two."], "in_general": "The harmonic frequencies at the zone centre of the primitive cell are calculated in the ground state's own method and magnetic order, for a metal or an insulator. They leave out the longitudinal shift, anharmonicity and the rest of the zone, so they can't show that a crystal is stable. Against 15 or more crystals' measurements, r²SCAN's and HSE06's highest frequency was typically 2 or 3% off, more if soft. Our DFT code gives the force constants, or VASP the forces on displaced atoms, from which our own scripts take them. The scripts impose the crystal's symmetry and the acoustic sum rule, and find the modes."}, "notes": ["Our DFT code calculated the vibrations at Γ by perturbation theory in B3LYP, for the relaxed crystal. The force constants come from a coarser k-mesh than usual, and are corrected by the change that r²SCAN shows between the two."], "structure": {"origin_choice": 2, "cell": {"a": 5.528, "c": 12.332}, "sites": [["Pb", "4a", 0, 0.25, 0.125], ["Mo", "4b", 0, 0.25, 0.625], ["O", "16f", 0.132, 0.017, 0.7043]], "relaxed_in": "B3LYP", "starting_structure": "a measured one from the Crystallography Open Database"}, "values": {"lowest_optical_vibration_at_Γ_in_cm⁻¹": 42, "highest_vibration_at_Γ_without_the_longitudinal_shift_in_cm⁻¹": 898}, "notes_on_the_results": {"notes": ["Optical vibrations at Γ in cm⁻¹, each with the element that has the largest share of its kinetic energy: 42 (43% Pb), 45 (×2, 92% Pb), 55 (87% Pb), 58 (×2, 36% O), 84 (63% Mo), 105 (×2, 48% Mo), 114 (×2, 90% O), 166 (100% O), 181 (×2, 83% O), 219 (100% O), 268 (84% O), 304 (×2, 80% O), 312 (99% O), 315 (100% O), 358 (96% O), 360 (×2, 90% O), 369 (96% O), 381 (100% O), 758 (×2, 76% O), 764 (80% O), 767 (×2, 76% O), 787 (75% O), 895 (100% O), 898 (100% O). In a polar crystal these are the transverse frequencies.", "Each element's frequency in cm⁻¹, if one of its atoms moved in every primitive cell, all in step, with the other atoms held, as a root mean square over sites and directions: Pb 58, Mo 397 and O 479. The root mean square of all the frequencies at Γ, with the three acoustic ones as zero, is 424 cm⁻¹."]}, "run_times": {"this_calculation": ["Our DFT code, B3LYP DFPT Γ-point phonons with their ground state (12 atoms, 3×3×3 k-mesh): 15 min on 16 vCPUs (Intel Xeon).", "Our DFT code, r²SCAN DFPT Γ-point phonons with their ground state, 2 runs (12 atoms): 1.8 min (3×3×3 k-mesh) and 3.9 min (4×4×4 k-mesh) on 16 vCPUs (Intel Xeon).", "Together these used 5.6 vCPU-hours."]}}